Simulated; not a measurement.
{"formula": "Cd4P2I3", "space_group": "Pbca", "property": "the band gap in the modified Becke–Johnson potential, a semilocal stand-in for a hybrid", "method": {"name": "the mBJ potential, starting from the crystal as relaxed in r²SCAN+rVV10", "program": "VASP 6.6.1", "run_in": "mBJ", "in_general": "Tran and Blaha's potential (2009) is made for gaps. It is self-consistent on the ground state's structure and magnetic order, without spin–orbit coupling. In our tests against measured gaps, it erred by 0.2 eV without bias for 29 common s–p semiconductors, where r²SCAN was 0.55 too low. mBJ averaged 0.7 too low for wide-gap insulators, 0.4 for empty d shells and 1.3 for copper(I). Open d shells can be far off. VASP gives the potential and its levels, and our own scripts find the band edges.", "caveats": ["The authors of mBJ fitted its two parameters to the measured band gaps of 23 solids, and this crystal may have been among them."]}, "structure": {"cell": {"a": 12.62, "b": 12.927, "c": 12.706}, "sites": [["Cd", "8c", 0.0418, 0.2142, 0.0709], ["Cd", "8c", 0.0879, 0.0614, 0.791], ["Cd", "8c", 0.0941, 0.516, 0.9288], ["Cd", "8c", 0.203, 0.5908, 0.5759], ["P", "8c", 0.0531, 0.5467, 0.4515], ["P", "8c", 0.0957, 0.1026, 0.5971], ["I", "8c", 0.0628, 0.7468, 0.6756], ["I", "8c", 0.1842, 0.0765, 0.2457], ["I", "8c", 0.2472, 0.6808, 0.9288]], "relaxed_in": "r²SCAN+rVV10", "starting_structure": "a measured one from the Crystallography Open Database"}, "values": {"band_gap_in_mBJ_in_eV": 2.3, "excess_of_the_least_direct_gap_over_the_band_gap_in_mBJ_in_eV": 0}, "notes_on_the_results": {"notes": ["Band gap in mBJ, by VASP, on the structure that r²SCAN+rVV10 gave: 2.30 eV, direct, at Γ.", "The potential's strength c, which follows from the cell's mean of |∇ρ|/ρ, is 1.24. Becke and Johnson's own potential has c = 1.", "Band gap in r²SCAN+rVV10 itself, by our DFT code in the ground state: 1.98 eV, direct, at Γ."]}, "run_times": {"this_calculation": ["VASP, mBJ ground state and band-edge search (72 atoms, 4 k-points): 4.3 h on 60 vCPUs (Intel Xeon)."]}}